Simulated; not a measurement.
{"formula": "TaVTe4", "space_group": "P2/m", "property": "magnetic moments under pressure", "method": {"name": "r²SCAN+rVV10, from cells of slightly less and more volume with the shape and atoms relaxed, at 0 K", "program": "dft", "known_error": "In our tests of r²SCAN on three strongly magnetic metals, the net moment's fall with pressure was within 12% of the measured one in two of them, but three times too small in YFe₂, and in 29 crystals whose d ln m/d ln V was 1 or more, another meta-GGA found no magnetic order in half, and typically differed by a factor of two in the rest."}, "notes": ["Its molecules, chains or layers are only weakly bound to one another, so the modulus, and any slope per GPa, is rough.", "The values leave out spin–orbit coupling.", "The remaining notes are on the crystal's structure and ground state.", "r²SCAN+rVV10 can give a metal moments that are too large, or that the real one lacks, and can choose the wrong order."], "caution": "The crystal's structure or ground state is in some doubt; see the notes after the results.", "structure": {"cell": {"a": 6.471, "b": 3.656, "c": 7.322, "beta": 106.79}, "sites": [["Ta", "1a", 0, 0, 0], ["V", "1e", 0.5, 0.5, 0], ["Te", "2m", 0.2544, 0, 0.7519], ["Te", "2n", 0.2553, 0.5, 0.2527]], "relaxed_in": "r²SCAN+rVV10", "starting_structure": "a calculated one from the Alexandria database"}, "values": {"log_moment_slope_with_log_volume": 0.36, "hydrostatic_bulk_modulus_GPa": 27.3}, "ground_state": {"method": "r²SCAN+rVV10", "program": "dft", "energy_above_hull_meV_per_atom": 44, "magnetic_order": "antiferromagnetic"}, "notes_on_the_results": {"notes": ["With 2% less and more volume (steps of 0.02 in ln V), and the shape and atoms relaxed, in the same magnetic order, the pressure changes by +0.60 and −0.50 GPa, which is a bulk modulus of 27.3 GPa. Each 1% of volume changes a by 0.23%, b by 0.18% and c by 0.56%, and the angles too.", "The integral of the spin density's size, which is 0.44 μB per atom, changes by −0.76% when squeezed and by +0.68% when stretched, so d ln m/d ln V is 0.36.", "The remaining notes are on the crystal's structure and ground state.", "The ground state's bands, in r²SCAN+rVV10, touch or overlap only slightly, and that functional can close a real gap."]}, "run_times": {"this_property": ["r²SCAN+rVV10 relaxation in a fixed cell, 9 runs (12 atoms, 270 k-points, spin-polarised): from 40 s (1 step) to 83 s (4 steps) on 16 vCPUs (AMD EPYC), summing to 9.2 min."]}}